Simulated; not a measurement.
{"series": "A free film of tetragonal (P4₂/nmc) Hf0.5Zr0.5O2 with (112) faces, 8 layers of cations thick, at its crystal's own lattice, bare", "what_changes": "the cell, in which a larger one allows more reconstructions", "about": "These values are gathered from the members' own records, and the series may have further members that aren't given here. A pair of members is compared in the methods that have both. The methods disagree on it if two put it in opposite orders, each by more than any stated margin, and it's otherwise too close to tell if one is within that margin. Signs are counted likewise. A percentage is null where the mean size is within the margin. Agreement between methods doesn't show that they're right.", "quantities": [{"quantity": "the film's energy over the compound's usual crystal, in meV per cation", "methods_and_checks": ["Single points, in VASP unless another code is named, on r²SCAN+rVV10 structures that the learned potential PET-MAD searched, at 0 K with static nuclei. One-shot HSE06 is HSE06's energy and levels on r²SCAN+rVV10's orbitals, without self-consistency. r²SCAN+rVV10's bare surface energies, as means over Wulff shapes, against 17 measured on oxides, nearly all by calorimetry on powders: 28% off on average (our mark is 25%), and 7 are too large in size; the changes between them are 79% off (mark 50%), and 37 of 49 go the right way. This missed our marks. The measurements disagree too: monoclinic ZrO2 has 3.45 J/m² by its heat of solution (Radha et al., 2009), and 1.93 by that of adsorbing water (Drazin and Castro, 2015). r²SCAN+rVV10's shifts of the outer atoms, against 18 from diffraction on TiO2, Al2O3, MgO and ZnO: 64% off on average (our mark is 40%), and 12 are too large in size; 16 of 18 have the right sign. This missed our marks. A search with twice the effort, from another seed, found a lower form, by over 0.02 J/m², in 0 of 40 bare films that keep their phase. The largest gain was 0.00 J/m², or 0% of their mean surface energy. The records give the forms so found, but a film with no such start may have missed as much."], "members": [{"member": "1×1", "note": "It has left its phase, as it was cut, and its middle fits the polar orthorhombic (Pca2₁) crystal.", "r²SCAN+rVV10": 602.5, "r²SCAN": 550.3, "PBEsol": 512.0, "LDA": 552.6, "one-shot HSE06": 523.8, "HSE06": 523.4}, {"member": "1×2", "note": "It has left its phase, as it was cut, and its middle fits the polar orthorhombic (Pca2₁) crystal.", "r²SCAN+rVV10": 602.2, "r²SCAN": 549.9, "PBEsol": 511.6, "LDA": 552.6, "one-shot HSE06": 523.5}, {"member": "2×1", "note": "It was cut through a plane of cations, which left at least one face grooved or stepped, with its outer plane only partly filled. Its layers here are equal groups of cations in order of their heights as cut, and one may span two planes. Its faces have since rearranged, and a cation has moved by 1.9 Å. ", "r²SCAN+rVV10": 598.0, "r²SCAN": 522.0, "PBEsol": 495.7, "LDA": 577.4, "one-shot HSE06": 470.8}], "agreement": {"margin": 3.0, "all methods": {"on_each_member's_sign": {"agree": 3, "disagree": 0}, "on_each_pair's_order": {"agree": 0, "disagree": 2, "too_close_to_tell": 1}}, "r²SCAN against r²SCAN+rVV10": {"on_each_member's_sign": {"agree": 3, "disagree": 0}, "on_each_pair's_order": {"agree": 2, "disagree": 0, "too_close_to_tell": 1}, "mean_difference": -60.2, "mean_absolute_difference_as_percent_of_the_mean_size": 10.0, "mean_absolute_difference_in_changes_between_members_as_percent_of_their_mean_size": null}, "PBEsol against r²SCAN+rVV10": {"on_each_member's_sign": {"agree": 3, "disagree": 0}, "on_each_pair's_order": {"agree": 2, "disagree": 0, "too_close_to_tell": 1}, "mean_difference": -94.5, "mean_absolute_difference_as_percent_of_the_mean_size": 15.7, "mean_absolute_difference_in_changes_between_members_as_percent_of_their_mean_size": null}, "LDA against r²SCAN+rVV10": {"on_each_member's_sign": {"agree": 3, "disagree": 0}, "on_each_pair's_order": {"agree": 0, "disagree": 2, "too_close_to_tell": 1}, "mean_difference": -40.0, "mean_absolute_difference_as_percent_of_the_mean_size": 6.7, "mean_absolute_difference_in_changes_between_members_as_percent_of_their_mean_size": null}, "one-shot HSE06 against r²SCAN+rVV10": {"on_each_member's_sign": {"agree": 3, "disagree": 0}, "on_each_pair's_order": {"agree": 2, "disagree": 0, "too_close_to_tell": 1}, "mean_difference": -94.9, "mean_absolute_difference_as_percent_of_the_mean_size": 15.8, "mean_absolute_difference_in_changes_between_members_as_percent_of_their_mean_size": null}}}, {"quantity": "the film's gap, in eV", "methods_and_checks": ["Single points, in VASP unless another code is named, on r²SCAN+rVV10 structures that the learned potential PET-MAD searched, at 0 K with static nuclei. One-shot HSE06 is HSE06's energy and levels on r²SCAN+rVV10's orbitals, without self-consistency. The crystals' ionisation energies in HSE06, one-shot or self-consistent, against 9 from photoemission on oxides and GaN: 7% off on average (our mark is 10%), and 3 are too large in size; the changes between them are 71% off (mark 50%), and 24 of 27 go the right way. This missed our marks. A search with twice the effort, from another seed, found a lower form, by over 0.02 J/m², in 0 of 40 bare films that keep their phase. The largest gain was 0.00 J/m², or 0% of their mean surface energy. The records give the forms so found, but a film with no such start may have missed as much. One-shot gaps are wider than self-consistent ones by 10% in TiO2, 32% in CeO2, and within 5% of them in our other compounds that had both."], "members": [{"member": "1×1", "note": "It has left its phase, as it was cut, and its middle fits the polar orthorhombic (Pca2₁) crystal.", "r²SCAN+rVV10": 4.02, "one-shot HSE06": 5.22, "HSE06": 5.1}, {"member": "1×2", "note": "It has left its phase, as it was cut, and its middle fits the polar orthorhombic (Pca2₁) crystal.", "r²SCAN+rVV10": 4.02, "one-shot HSE06": 5.21}, {"member": "2×1", "note": "It was cut through a plane of cations, which left at least one face grooved or stepped, with its outer plane only partly filled. Its layers here are equal groups of cations in order of their heights as cut, and one may span two planes. Its faces have since rearranged, and a cation has moved by 1.9 Å. ", "r²SCAN+rVV10": 4.01, "one-shot HSE06": 5.28}], "agreement": {"margin": 0.05, "all methods": {"on_each_member's_sign": {"agree": 3, "disagree": 0}, "on_each_pair's_order": {"agree": 0, "disagree": 0, "too_close_to_tell": 3}}, "one-shot HSE06 against r²SCAN+rVV10": {"on_each_member's_sign": {"agree": 3, "disagree": 0}, "on_each_pair's_order": {"agree": 0, "disagree": 0, "too_close_to_tell": 3}, "mean_difference": 1.22, "mean_absolute_difference_as_percent_of_the_mean_size": 30.4, "mean_absolute_difference_in_changes_between_members_as_percent_of_their_mean_size": null}}}]}